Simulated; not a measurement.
{"formula": "C20H24Cl2N8Ru", "space_group": "I4", "property": "orbital make-up of the electronic states", "method": {"name": "r²SCAN+rVV10, with Löwdin's projections of the states", "program": "our DFT code", "known_error": "In our tests on 61 crystals, our DFT code and VASP agreed within 0.05 eV on a centre and 1 point on a share nine times in ten, but another choice of orbitals often changes a share by 10 to 60% of itself, and typically moves a centre by 0.1 eV, or by 0.3 for an early metal's d and 0.7 for a metal's p."}, "notes": ["Our DFT code projects the states on free atoms' orbitals, made orthogonal by Löwdin's method, and our own script averages over energy, so counts and shares are approximate.", "A shell's centre is the mean energy of the middle 80% of its filled states, over all its element's atoms, and its marks are the means around their 10% and 90% points. Its count includes its share of the bonds, so a formally empty shell has one too.", "Energies are from the valence-band top, and states are counted down to −12 eV. A shell may have gaps between its marks, so its centre is a mean and needn't be a level. Weight in a distant band can pull a mark far out, and the centre too.", "The shares of the highest filled and the lowest empty state are means over any states that are degenerate with them. Those within 0.3 eV can differ, since a flatter band nearby can outweigh that state.", "The rest of the states lies in shells that aren't named, such as most elements' outer s, or in no orbital, as between the atoms. Most metals' empty p shells aren't projected on, so their neighbours' counts and shares take in part of that weight."], "caution": "Some of these results are doubtful; see the notes after them.", "structure": {"cell": {"a": 11.427, "c": 8.367}, "sites": [["Ru", "2a", 0, 0, -0.0042], ["C", "8c", 0.0089, 0.2923, 0.5192], ["C", "8c", 0.0378, 0.2468, 0.097], ["C", "8c", 0.1148, 0.6677, 0.513], ["C", "8c", 0.1681, 0.1923, 0.9034], ["C", "8c", 0.1974, 0.7168, 0.4098], ["N", "8c", 0.0764, 0.1626, -0.0031], ["N", "8c", 0.0785, 0.3543, 0.1086], ["H", "8c", 0.0164, 0.1986, 0.4962], ["H", "8c", 0.0328, 0.7787, 0.1758], ["H", "8c", 0.0582, 0.3393, 0.427], ["H", "8c", 0.0476, 0.3143, 0.6344], ["H", "8c", 0.125, 0.8002, 0.8231], ["H", "8c", 0.1761, 0.7924, 0.337], ["Cl", "2a", 0, 0, 0.2833], ["Cl", "2a", 0, 0, 0.7123]], "relaxed_in": "r²SCAN+rVV10", "starting_structure": "a measured one from the Crystallography Open Database"}, "values": {"filled_shells": {"Ru 4d": {"electrons_per_atom": 6.7, "centre_eV": -1.42, "lower_mark_eV": -5.9, "upper_mark_eV": 0.0}, "C 2p": {"electrons_per_atom": 2.6, "centre_eV": -6.23, "lower_mark_eV": -9.5, "upper_mark_eV": -3.0}, "N 2p": {"electrons_per_atom": 3.3, "centre_eV": -5.3, "lower_mark_eV": -9.6, "upper_mark_eV": -2.3}, "H 1s": {"electrons_per_atom": 0.6, "centre_eV": -6.55, "lower_mark_eV": -10.0, "upper_mark_eV": -4.3}, "Cl 3p": {"electrons_per_atom": 5.6, "centre_eV": -2.62, "lower_mark_eV": -4.2, "upper_mark_eV": -1.5}}, "shares_within_0.3_eV_of_the_valence_band_top_percent": {"Ru 4d": 68, "Cl 3p": 19, "C 2p": 10, "H 1s": 1, "N 2p": 1, "the rest": 1}, "shares_within_0.3_eV_of_the_conduction_band_bottom_percent": {"C 2p": 59, "N 2p": 29, "H 1s": 4, "Ru 4d": 3, "the rest": 4}, "shares_of_the_highest_filled_state_percent": {"Ru 4d": 67, "Cl 3p": 20, "C 2p": 10, "H 1s": 1, "N 2p": 1, "the rest": 1}, "shares_of_the_lowest_empty_state_percent": {"C 2p": 60, "N 2p": 32, "H 1s": 4, "the rest": 5}}, "ground_state": {"method": "r²SCAN+rVV10", "program": "our DFT code", "energy_above_hull_meV_per_atom": 194, "magnetic_order": "none"}, "notes_on_the_results": {"notes": ["What a shell has below the lowest energy that is counted, as in the 2s bands of N, O and F, is left out, so its count can be short. That limit may run through a band here, so the marks and centres of H 1s may depend on it.", "The remaining notes are on the crystal's structure and ground state.", "Its volume ends 7% smaller and its cell's c ends 9% shorter than in the measured structure from which it began. The calculation leaves out thermal and zero-point expansion.", "In our tests on crystals of molecules, so narrow a gap in r²SCAN+rVV10 was typically 25 to 40% narrower than HSE06's."]}, "run_times": {"this_property": ["Our DFT code, r²SCAN+rVV10 single point with density of states (55 atoms, 4×4×4 k-mesh, 8×8×8 k-mesh for the density of states): 1.9 min on 16 vCPUs (AMD EPYC)."]}}